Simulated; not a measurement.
{"formula": "Ca3Co2O6", "space_group": "C2/c", "property": "surface energy and band edges", "of": {"face": "(0 0 1)", "terminations": ["O, with CaCo at 0.25 Å beneath it as cut", "Ca, with O at 0.19 Å beneath it as cut"]}, "method": {"name": "r²SCAN+U (U = 2.3 eV on Co) on a slab", "program": "dft", "known_error": "Magnets with a gap are untested, and on ten faces of other crystals ionisation energies were on average 0.8 eV too low in r²SCAN and 0.4 eV off in HSE06, and up to 1.7 and 1.1 too low. No slab in those tests had a U."}, "notes": ["The slab was started in the crystal's magnetic order, and no other was tried at the face.", "The band edges are the crystal's own, and leave out the face's states in the gap, which either side may hold.", "The moments are sizes, for each element's outermost atoms, however deep those lie. Each is within a sphere whose radius is about 0.4 of its atom's shortest bond, so a change in that bond at the face changes the value by that alone.", "The cut breaks 25.6 Ca–O (2.35 to 2.59 Å) and 7.7 Co–O (1.91 to 2.13 Å) bonds per nm², for the two new faces together.", "The slab's two sides differ, so its energy and stress are their means, and any pair of numbers is in the order of the terminations.", "The slab is bare and stoichiometric. A learned potential (PET-OMat) chose its cut and starting positions, from which r²SCAN+U relaxed it, with its middle held. A reconstruction may have been missed.", "The remaining notes are on the crystal's structure and ground state.", "In our tests on oxides, the gap in r²SCAN with a U missed measured ones by 0.5 eV on average, and was about as often too wide as too narrow.", "r²SCAN+U can choose the wrong magnetic order, or give one to a crystal that really has none.", "With a U, an order of the d orbitals can distort a crystal far more than it really does."], "caution": "Some of these results are doubtful; see the notes after them.", "structure": {"cell": {"a": 8.659, "b": 9.025, "c": 6.297, "beta": 93.5}, "sites": [["Ca", "4e", 0, 0.1214, 0.25], ["Ca", "8f", 0.1809, 0.4363, 0.3822], ["Co", "4c", 0.25, 0.25, 0], ["Co", "4e", 0, 0.7567, 0.25], ["O", "8f", 0.0617, 0.3507, 0.0436], ["O", "8f", 0.1235, 0.085, 0.9117], ["O", "8f", 0.219, 0.3132, 0.7107]], "relaxed_in": "r²SCAN+U (U = 2.3 eV on Co)", "starting_structure": "a calculated one from the Materials Project", "slab": {"atoms": 132, "thickness_A": 18.9, "surface_cell": {"a": 8.66, "b": 9.03, "gamma": 90.0}}}, "values": {"mean_surface_energy_J_per_m2": 1.29, "ionisation_energy_eV": [4.89, 4.31], "electron_affinity_eV": [3.39, 2.81], "filled_surface_states_above_valence_top_eV": 0.63, "mean_tensile_surface_stress_averaged_over_directions_N_per_m": -0.8, "outer_atoms_move_out_from_slab_middle_A": [{"O": 0.01}, {"Ca": -0.21}], "moment_within_spheres_of_topmost_atoms_μB": [{"Co": 2.66}, {"Co": {"least": 0.01, "greatest": 2.05}}], "their_moment_within_spheres_in_the_crystal_μB": [{"Co": 2.94}, {"Co": 0.02}]}, "ground_state": {"method": "r²SCAN+U", "program": "dft", "energy_above_hull_meV_per_atom": 30, "magnetic_order": "antiferromagnetic"}, "notes_on_the_results": {"notes": ["Those differ slightly, which adds to the error of any difference between the runs, and can by itself fail a check.", "Relaxing moves O atoms by up to 1.8 Å, so the values are of a face that has rearranged, and may no longer end as it was cut.", "A calculation of the band edges in HSE06 failed.", "In the slab's middle, the orbitals that have a U started from the crystal's own filling. Near its faces they went on from a thinner slab's, which had started from that too. The free atoms were slightly shaken. Some or all of the outer Co ions ended in another filling than the crystal's. The outer ions' other fillings weren't searched, and one may lie lower.", "The remaining notes are on the crystal's structure and ground state.", "The crystal's relaxation began in space group R-3c with 22 atoms in the primitive cell, and didn't keep that symmetry.", "In r²SCAN+U, a start with 2 of a cell's 4 Co atoms switched from high to low spin, beside the 2 that are at low spin in the ground state too, relaxes to about 326 meV per switched Co above the ground state. The balance between spin states depends strongly on the U, so the real crystal may be in another."]}, "run_times": {"this_property": ["The learned potential PET-OMat, first guess at the structure, which DFT may not use (44 atoms): 13 s on 4 vCPUs (AMD EPYC).", "The learned potential PET-OMat, screening and relaxations of candidate slabs, 6 runs: from 12 s (at most 96 atoms) to 15 min (at most 200 atoms, 10 faces) on 16 vCPUs (AMD EPYC), summing to 28 min.", "r²SCAN+U relaxation in a fixed cell, 9 runs (spin-polarised): from 50 s (44 atoms, 24 k-points, 5 steps) to 18 min (132 atoms, 9 k-points, cell with vacuum, 7 steps) on 16 vCPUs, summing to 70 min.", "r²SCAN+U single point, 15 runs (spin-polarised): from 15 s (44 atoms, 36 k-points) to 22 min (220 atoms, 4 k-points, cell with vacuum) on 16 vCPUs, summing to 74 min.", "r²SCAN+U single point, 2 runs (132 atoms, spin-polarised, cell with vacuum): 34 min (45 k-points) and 65 min (42 k-points) on 32 vCPUs.", "r²SCAN+U single point with band energies, 3 runs (spin-polarised): from 20 s (44 atoms, 16 k-points, bands at 1 k-point) to 43 min (220 atoms, 4 k-points, bands at 14 k-points, cell with vacuum) on 16 vCPUs (Intel Xeon), summing to 74 min.", "HSE06 single point with band energies (44 atoms, 16 k-points, bands at 1 k-point, spin-polarised): 1.9 min on 32 vCPUs (AMD EPYC).", "HSE06 single point, with its SCF unconverged, 3 runs (4 k-points, spin-polarised, cell with vacuum): from 19 min (88 atoms) to 65 min (132 atoms) on 32 vCPUs (Intel Xeon), summing to 2.2 h.", "HSE06 single point (132 atoms, 4 k-points, spin-polarised, cell with vacuum): 10 h on 32 vCPUs (Intel Xeon).", "r²SCAN+U single point, with its SCF unconverged (132 atoms, 9 k-points, spin-polarised, cell with vacuum): 48 min on 32 vCPUs (Intel Xeon).", "r²SCAN+U single point (132 atoms, 9 k-points, spin-polarised, cell with vacuum): 3.0 h on 32 vCPUs (AMD EPYC).", "Together these used 633 vCPU-hours.", "These runs were for 4 cuts of its faces together."]}}